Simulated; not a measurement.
{"formula": "BiU3O4", "space_group": "P4/mmm", "property": "electric field gradients and quadrupole couplings", "method": {"name": "r²SCAN+U (U = 1 eV on uranium)", "program": "dft", "known_error": "In our tests on 74 crystals, none a known magnet or with a U, 83 quadrupole couplings lay typically 10% from the measured ones, but small ones can be far off, and in four salts with nearly degenerate d orbitals Fe's Mössbauer splittings were mostly 1.6 to 3 times too large."}, "notes": ["The gradients are for atoms at rest. Vzz is the tensor's principal value of largest size. A coupling is the size of eQVzz/h, for the isotope's tabulated quadrupole moment Q (Stone, IAEA, INDC(NDS)-0833, 2021, and for Bi arXiv:2503.19488). A site's number counts its element's sites in the structure's order. The gradients are calculated with harder PAW data than usual, which can change the gradients at elements other than Bi by about a tenth.", "Spin–orbit coupling is left out, which can move the gradients at and beside Bi and U. In our tests it moved some heavy elements' by next to nothing, and Bi's in Bi₂Se₃ by over half.", "The remaining notes are on the crystal's structure and ground state.", "r²SCAN+U can choose the wrong magnetic order, or give one to a crystal that really has none."], "caution": "Some of these results are doubtful; see the notes after them.", "values": {"sites": {"Bi": {"Vzz_1e21_V_per_m2": 42.7, "asymmetry": 0.8, "Vzz_axis": "at right angles to c (towards a neighbouring Bi)", "isotope": "209Bi", "quadrupole_coupling_size_MHz": 436, "highest_NQR_line_MHz": 68.7}, "U1": {"Vzz_1e21_V_per_m2": null}, "U2": {"Vzz_1e21_V_per_m2": null}, "O": {"Vzz_1e21_V_per_m2": 0.92, "asymmetry": 0.45, "isotope": "17O", "quadrupole_coupling_size_MHz": 0.569, "highest_NQR_line_MHz": 0.165}}}, "structure": {"cell": {"a": 3.949, "c": 9.413}, "sites": [["Bi", "1a", 0, 0, 0], ["U", "1b", 0, 0, 0.5], ["U", "2h", 0.5, 0.5, 0.2233], ["O", "4i", 0, 0.5, 0.3544]], "relaxed_in": "r²SCAN+U (U = 1 eV on uranium)", "starting_structure": "a guess, made by putting other elements into another crystal's structure, and relaxing or resizing it with learned potentials"}, "ground_state": {"method": "r²SCAN+U", "program": "dft", "energy_above_hull_meV_per_atom": 4, "magnetic_order": "ferromagnetic"}, "notes_on_the_results": {"notes": ["In 10²¹ V/m², Vzz comes out as +7.52 (asymmetry 0.43) at U1 and +10.1 (asymmetry 0.54) at U2. That isn't given as a value, since the f shell may be partly filled, and this calculation can't be relied on for which of its orbitals are filled.", "By Löwdin's projections, Bi's p orbital along the axis of Vzz holds 1.10 electrons, and the two across it 1.27 each on average. These counts move charge from anions to cations, so they compare only between sites with like neighbours, and to about 0.03 electron. In our tests an imbalance of under 0.2 electron followed the gradient poorly.", "At O, a coarser mesh of k-points may change the gradient by up to a quarter, or by 0.04 × 10²¹ V/m² where it is small.", "The gradients are those of the magnetic state, whose order, uneven filling of the orbitals or slight distortion can give a site a gradient or an asymmetry that the structure's symmetry forbids. Where it makes a site's atoms differ, the largest is given. Vzz runs from −0.57 to +0.92 at O. An NQR line leaves out the hyperfine field of that order, which would split it.", "Where the asymmetry is near 1, Vzz's sign and axis say little.", "The remaining notes are on the crystal's structure and ground state.", "The search of magnetic orders also led to another form, with space group C2/m and 18.35 Å³ per atom, which is 5 meV per atom lower, and which the energy above the hull doesn't count.", "The ground state's moments on uranium are the spins alone, without the orbital moments that spin–orbit coupling brings. The real moments on uranium, and their order, may be quite different, and in many such metals they vanish.", "An order of the f orbitals strains the crystal by up to 2.0% and shifts atoms by up to 0.04 Å, which is averaged out in the structure that is given.", "The electrons with a U may settle in several states, and this is the lowest that a search found in this cell. An order of f orbitals can distort a crystal far more here than it really does.", "The crystal comes out as a metal with its U, which suits insulators: a U favours moments, and an order of charges or orbitals that would open a gap can be missed.", "Spin–orbit coupling takes the ground state's density of states at the Fermi level from 0.37 to 0.46 per eV per atom."]}, "run_times": {"this_property": ["r²SCAN+U single point with electric field gradients, 2 runs (8 atoms, spin-polarised, 800 eV cutoff): 3.8 min (1,280 k-points) and 13 min (2,640 k-points) on 32 vCPUs.", "r²SCAN+U single point (8 atoms, 648 k-points, spin-polarised): 4.0 min on 16 vCPUs (Intel Xeon).", "Together these used 9.9 vCPU-hours."]}}